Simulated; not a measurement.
{"step": "Ir(acac)3* → Ir(acac)2* + acac*", "abbreviations": {"acac": "acetylacetonate, C5H7O2"}, "face": "IrSi(011)", "about": "Part of a network of reactions for the thermal atomic layer deposition of IrSi on itself. The slab was cut from the crystal at rev-vdW-DF2's lattice (a = 5.556, b = 3.295, c = 6.265 Å), and is 7.4 Å thick, with its lowest 50% of atoms held and Si outermost. In rev-vdW-DF2 it had the lowest surface energy, by only 1 to 3%, of 38 endings of 9 low-index faces that aren't polar, each in its smallest cell, at chemical potentials midway between those of the film's equilibria with its two neighbouring solids. In rev-vdW-DF2's tests of this slab with Cl, CO and an adatom, a finer k-mesh than the energies' moved an energy of adsorption by up to 0.03 eV (1.6%), and more held layers by 0.07 eV (4.1%), where the percentages are of those energies' mean size.", "method": "Plane-wave PAW DFT in our DFT code. rev-vdW-DF2 made the structures and vibrations, from starts that learned potentials proposed, and r²SCAN+rVV10, optB88-vdW and RPBE are single points on those structures. optB88-vdW is close kin to rev-vdW-DF2, so their agreement shows little, and RPBE has no dispersion, so it binds large fragments too weakly. A star marks what is adsorbed. Each fragment is alone in its cell on a clean face, where a film that grows is crowded and rough. Energies are electronic, with no zero-point energy unless they say so. The slab is Ir48Si48, with its lowest 48 atoms held, in a cell of 1.57 nm² by 27.5 Å, with a dipole correction. Its k-mesh is 2×2 shifted for structures and 2×2 shifted for energies, which are extrapolated from a Gaussian smearing of 0.2 eV. Each energy had a search for lower electronic states. rev-vdW-DF2's also tested for a magnet, and the other methods have spin only where it found one. Wavenumbers are with the slab held still, so by the reduced mass the stretch of a bond to one of its atoms is too low, by up to about half where that atom is much the lighter. Reactants and products are each at their lowest found, and apart, from runs that aren't among those timed here. For a metal complex that any cycle doses, a whole silane, H2, O2, O3 and N2O, that is only among the forms in which it lands from the gas. Free molecules and solids were relaxed in rev-vdW-DF2 too, in cells and meshes of their own, and each method has one cutoff for them and the slab. Atoms count as bonded within 1.22 times the sum of their covalent radii plus 0.1 Å, and hollows of different stacking aren't told apart.", "search": "The learned potential PET-MAD began 32 scans, and refined the lowest. Another learned potential climbed from 32 copies of the lowest tops. DFT tried 1 of the lowest paths, and a lower one may exist. Moves between sites and conformers are taken to be faster than the step. One calculator jumped between all these structures, which is the likely cause of any warning on its trajectory's energy.", "known_errors": ["Against 15 barriers of small molecules on Ru, Rh, Ir and NiAl, derived from measurements (three are those of functionals that match molecular beams, one of them RPBE), the mean absolute error was 0.41 eV (46% of the mean size) in rev-vdW-DF2, 0.50 (55%) in r²SCAN+rVV10, 0.35 (39%) in optB88-vdW and 0.16 (18%) in RPBE. On average rev-vdW-DF2 put the 7 from the gas 0.56 eV (77%) too low, the 5 splittings on the surface 0.29 eV (31%) too low and the 3 recombinations 0.28 eV (22%) too high. In rev-vdW-DF2, 29 differences between them of over 0.2 eV (0.87 on average) were 58% off, and 86% had the right sign. So rev-vdW-DF2 missed our pass mark (0.2 eV and 25%, with differences under 50% off and 85% right in sign). RPBE met it. Trends between faces are barely tested. No measured case had a halogen, a precursor or a large ligand, or was on Mo or a silicide.", "In all 26 whole reactions that were checked against tabulated enthalpies (of metal halides, carbonyls and RuO₄), all four methods put the way from the gaseous precursor to the film too far uphill, by a mean 1.6 to 1.9 eV a molecule (47% to 57% of the mean size). Their spread doesn't show this error, and how it's shared among the steps is unknown.", "A random 162 steps were searched again on PET-MAD alone, about three times as hard and from another seed. In rev-vdW-DF2 its top was over 0.1 eV lower (about 14% of a typical barrier) in 24, and that much higher in 11. Only 10 of the lower ones were converged saddles that lead to the products, and those were at most 0.5 eV lower.", "As a test of the program alone, VASP made r²SCAN+rVV10 single points on the same structures for 1099 steps of smaller fragments without spin. Its barriers differed from our DFT code's by a mean 0.004 eV (0.6% of their mean size), and by at most 0.03."], "outcome": "The top is a saddle that was converged on DFT's forces, with a negative curvature along its mode. DFT relaxations from its two sides gave the structures before and after it. Those could stop at 0.05 eV/Å, so either may be a shelf and no true minimum. It's the highest point of a path of several stages, not all of which DFT followed. The reactants are still whole on both sides of this saddle, so it only changes how they're bound. A further search went on from there towards the products, and its top lies 0.58 eV lower in rev-vdW-DF2.", "top_above_the_reactants_eV": {"rev-vdW-DF2": 1.18, "r²SCAN+rVV10": 1.1, "optB88-vdW": 1.26, "RPBE": 1.48, "range": "0.38 eV, 30% of their mean size (0.16 eV without RPBE)"}, "top_above_the_free_molecule_eV": {"rev-vdW-DF2": -0.79, "r²SCAN+rVV10": -1.43, "optB88-vdW": -0.85, "RPBE": 2.14, "range": "3.57 eV, 274% of their mean size (0.64 eV without RPBE)", "signs": "differ, but only by RPBE's"}, "reaction_energy_eV": {"rev-vdW-DF2": -3.34, "r²SCAN+rVV10": -3.69, "optB88-vdW": -3.14, "RPBE": -2.54, "range": "1.15 eV, 36% of their mean size (0.55 eV without RPBE)", "signs": "agree"}, "rates": {"about": "By transition-state theory, at kT/h over the highest in free energy of the top and the two sides, with no tunnelling, diffusion or count of equivalent paths. Where two fragments meet, a constant is per site, and is to be multiplied by both coverages. The adsorbate's atoms vibrate harmonically on a rigid slab, with imaginary modes and those under 50 cm⁻¹ raised to that, which understates the entropy of what is loosely bound.", "°C": [200, 300, 400], "forward": {"rev-vdW-DF2_zero_point_change_to_the_top_eV": -0.06, "rev-vdW-DF2_prefactor_over_the_top_at_300_°C_per_s": "6.1e+12", "log10_rate_constant_per_s": {"rev-vdW-DF2": [0.9, 3.0, 4.5], "r²SCAN+rVV10": [1.6, 3.6, 5.0], "optB88-vdW": [0.0, 2.2, 3.9], "RPBE": [-2.3, 0.3, 2.2], "range": [3.9, 3.3, 2.8], "range_without_RPBE": [1.6, 1.4, 1.1]}}, "backward": {"rev-vdW-DF2_zero_point_change_to_the_top_eV": 0.06, "rev-vdW-DF2_prefactor_over_the_top_at_300_°C_per_s": "1.1e+13", "log10_rate_constant_per_s": {"rev-vdW-DF2": [-35.6, -27.2, -21.2], "r²SCAN+rVV10": [-38.6, -29.6, -23.3], "optB88-vdW": [-34.4, -26.2, -20.4], "RPBE": [-30.4, -22.8, -17.5], "range": [8.2, 6.8, 5.8], "range_without_RPBE": [4.2, 3.4, 2.9]}}, "from_the_gas": {"about": "Of an ideal gas that is trapped at every collision, and then either leaves or takes this step, on 15 sites a nm².", "collisions_per_site_and_s_at_10_Pa": [3600.0, 3300.0, 3100.0], "log10_chance_per_collision": {"rev-vdW-DF2": [-0.2, -1.3, -2.3], "r²SCAN+rVV10": [0.0, 0.0, 0.0], "optB88-vdW": [-0.1, -0.9, -1.9], "RPBE": [-31.1, -27.1, -24.3], "range": [31.1, 27.1, 24.3], "range_without_RPBE": [0.2, 1.3, 2.3]}}}, "in_rev-vdW-DF2": {"apart": {"Ir(acac)3*": "C to 1 Ir; O to 1 Si; C to 1 Si", "Ir(acac)2*": "Ir to 4 Ir and 2 Si; O to 1 Si (×2)", "acac*": "C to 1 Ir (×3); O to 1 Si (×2)"}, "along_the_path": {"before": {"eV_against_the_top_on_the_structures_mesh": -0.79, "parting_Ir1–O29_Å": 2.05, "bonded": "C to 1 Ir; O to 1 Si; C to 1 Si"}, "top": {"eV_against_the_top_on_the_structures_mesh": 0.0, "parting_Ir1–O29_Å": 2.07, "bonded": "C to 1 Ir; O to 1 Si; C to 1 Si (×2)"}, "after": {"eV_against_the_top_on_the_structures_mesh": -1.17, "parting_Ir1–O29_Å": 2.08, "bonded": "Ir to 1 Ir; O to 1 Si (×2); C to 1 Ir; C to 1 Si (×2)"}}, "at_the_top": {"bonds_to_the_slab_Å": {"C20–Ir(s)": [2.19], "O21–Si(s)": [1.69], "C22–Si(s)": [2.03], "C36–Si(s)": [2.23]}, "own_bonds_Å": {"C2–C6": 1.5, "Ir1–O7": 2.01, "C6–O7": 1.28, "C6–C8": 1.41, "C8–C10": 1.39, "C10–C11": 1.51, "Ir1–O15": 2.0, "C10–O15": 1.29, "C16–C20": 1.52, "C20–O21": 1.44, "C20–C22": 1.53, "C22–C24": 1.45, "C24–C25": 1.51, "Ir1–O29": 2.07, "C24–O29": 1.27, "C30–C34": 1.5, "Ir1–O35": 2.04, "C34–O35": 1.27, "C34–C36": 1.45, "C36–C38": 1.44, "C38–C39": 1.49, "Ir1–O43": 2.01, "C38–O43": 1.27}, "bader_charge_e": -1.04, "bader_charges_e": {"Ir1": 1.41, "C2": 0.01, "C6": 0.74, "O7": -1.04, "C8": -0.04, "C10": 0.69, "C11": 0.03, "O15": -1.0, "C16": 0.03, "C20": 0.35, "O21": -1.28, "C22": -0.47, "C24": 0.8, "C25": 0.01, "O29": -1.08, "C30": 0.01, "C34": 0.81, "O35": -1.05, "C36": -0.3, "C38": 0.78, "C39": -0.01, "O43": -1.05}, "work_function_eV": {"clean": 4.95, "with_it": 3.4}, "d_band_centre_of_the_bonded_atoms_when_clean_eV": -2.14, "largest_move_of_a_slab_atom_Å": 0.28, "wavenumbers_cm-1": "76i 13i 28 37 38 41 60 65 75 76 91 107 112 116 134 137 145 163 170 180 186 212 222 231 235 254 259 261 276 281 291 297 308 312 316 374 410 421 428 443 456 488 516 534 548 609 620 623 630 645 649 685 693 705 778 783 838 843 910 923 929 932 938 940 985 986 994 998 999 1008 1012 1013 1016 1017 1027 1057 1114 1162 1170 1190 1232 1256 1327 1330 1336 1339 1342 1344 1349 1384 1389 1395 1398 1402 1406 1409 1411 1415 1415 1423 1423 1428 1445 1480 1494 1506 1524 1527 2836 2893 2923 2924 2930 2949 2953 2958 2981 2988 2997 3001 3014 3020 3024 3038 3046 3049 3054 3055 3110", "structure_Å": "Ir1 0.00 0.00 2.93; C2 -4.27 0.14 3.19; H3 -4.40 -0.75 2.55; H4 -4.59 1.01 2.60; H5 -4.90 0.07 4.08; C6 -2.82 0.28 3.56; O7 -1.99 -0.02 2.63; C8 -2.49 0.73 4.85; H9 -3.33 0.98 5.50; C10 -1.22 0.92 5.40; C11 -1.05 1.50 6.78; H12 -2.01 1.58 7.30; H13 -0.37 0.87 7.37; H14 -0.60 2.50 6.70; O15 -0.09 0.65 4.83; C16 2.15 -3.90 2.19; H17 3.14 -3.60 1.81; H18 2.07 -3.61 3.26; H19 2.06 -4.99 2.10; C20 1.04 -3.20 1.42; O21 1.24 -1.78 1.55; C22 -0.34 -3.61 1.95; H23 -0.36 -4.70 2.11; C24 -0.86 -2.98 3.15; C25 -1.97 -3.69 3.87; H26 -2.90 -3.52 3.31; H27 -2.09 -3.28 4.88; H28 -1.81 -4.78 3.91; O29 -0.50 -1.88 3.67; C30 4.26 0.71 2.92; H31 4.55 0.65 3.98; H32 4.85 1.49 2.42; H33 4.48 -0.26 2.44; C34 2.79 0.98 2.81; O35 2.03 0.03 3.16; C36 2.34 2.27 2.34; H37 3.09 3.06 2.45; C38 0.98 2.73 2.52; C39 0.72 4.19 2.62; H40 1.17 4.72 1.75; H41 1.20 4.60 3.53; H42 -0.36 4.39 2.65; O43 -0.03 1.97 2.54; Ir(s) 0.97 -3.60 -0.74; Si(s) 1.16 -1.17 -0.01; Si(s) -1.30 -3.68 0.16; Si(s) 2.49 2.17 0.11"}}, "notes": ["Ir(acac)3* is taken as it lands from the gas, with no full bond from its Ir to the slab. A form with one may be much lower, and may be the one in which it lands on another face.", "In RPBE the reactant lies above the free molecule at this structure, so that method's rates here mean little."], "run_times": ["a search for a fragment's poses with the learned potential PET-MAD (139 atoms): 3,206 s on 16 vCPUs (Intel Xeon).", "a search for a step's saddles with the learned potential PET-MAD, 2 runs (139 atoms): 2,173 to 2,534 s each on 16 vCPUs (AMD EPYC, Intel Xeon).", "rev-vdW-DF2 search for a saddle and its ends in our DFT code, with the learned potential PET-MAD choosing the steps, 2 runs (139 atoms): 924 to 7,241 s each on 16 vCPUs (AMD EPYC).", "rev-vdW-DF2 relaxation of a slab in our DFT code (96 atoms): 55 s on 16 vCPUs (AMD EPYC).", "rev-vdW-DF2 single point on a slab in our DFT code, with a search for lower electronic states, 3 runs (96 to 139 atoms): 26 to 471 s each on 16 vCPUs (AMD EPYC, Intel Xeon).", "r²SCAN+rVV10 single point on a slab in our DFT code, with a search for lower electronic states, 2 runs (96 to 139 atoms): 161 to 206 s each on 16 vCPUs (AMD EPYC).", "optB88-vdW single point on a slab in our DFT code, with a search for lower electronic states, 2 runs (96 to 139 atoms): 31 to 123 s each on 16 vCPUs (AMD EPYC, Intel Xeon).", "RPBE single point on a slab in our DFT code, with a search for lower electronic states, 2 runs (96 to 139 atoms): 26 to 90 s each on 16 vCPUs (AMD EPYC, Intel Xeon).", "searches for saddles and their ends with a learned potential, and not DFT (139 atoms): 35 s on one shared H100.", "rev-vdW-DF2 force constants of an adsorbate by finite differences in our DFT code, 8 runs (139 atoms): 767 to 2,993 s each on 16 vCPUs (AMD EPYC, Intel Xeon)."]}